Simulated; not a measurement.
{"series": "Wet etching of SiF₃–CH₃, with 4 further water molecules", "what_changes": "the etchant", "about": "These values are gathered from the members' own records, and the series may have further members that aren't given here. A pair of members is compared in the methods that have both. The methods disagree on it if two put it in opposite orders, each by more than any stated margin, and it's otherwise too close to tell if one is within that margin. Signs are counted likewise. A percentage is null where the mean size is within the margin. Agreement between methods doesn't show that they're right.", "quantities": [{"quantity": "the free-energy barrier at 25 °C, in kJ/mol, as the largest rise from the separate reactants, their complex or an intermediate", "methods_and_checks": ["Each cluster is a free molecule, whose name gives the bond that breaks after a dash, or as atoms 1 and 2 of its SMILES, and one step's rate isn't a film's etch rate. The functionals' values are def2-TZVPD single points by PySCF 2.15.1, in SMD water unless another continuum is named, on B3LYP-D4's structures, which a learned potential proposed, and with B3LYP-D4's vibrations. Any CCSD(T) is Psi4 1.11's DLPNO, with MP2's correction to the basis limit and ωB97M-V's solvation. The separate reactants are the cluster alone, and the etchant with its waters, each at 1 mol/L but for water, which is pure. Every method's barrier is along the path whose top is the lowest found by ωB97M-V, though it may start from a minimum beside that path, and every method's highest free energy is on that same path, which needn't be the lowest by the other methods. These calculations missed their check against measurements. ωB97M-V's barriers are 13 kJ/mol (17%) off on average for molecules in water, and order 49 of 53 clearly different pairs rightly, but its differences are about as far off as the measured ones are large. Against films' etch rates it's 27 kJ/mol (30%) off for Si, Ge and their compounds, and 44 (54%) too low for metals' oxides. It orders only 24 of 35 clear pairs of films rightly, and wrongly makes nitride faster than silica in dilute HF, and Ge slower than Si in H₂O₂.", {"for": ["OH⁻", "H₃O⁺ (hydrolysis)"], "about": "Water's own path also runs in such a bath, so a barrier above water's doesn't mean that this etchant slows the step."}, {"for": ["H₃O⁺ (hydrolysis)"], "about": "H₃O⁺ has to stay beside the bond, and one of its own few waters attacks, so its barrier is probably higher than in a bath. "}], "members": [{"member": "water", "note": "Associative.", "ωB97M-V": 152.1, "PBE0-D3(BJ)": 148.2, "r²SCAN-D4": 131.9, "LC-ωPBE-D3(BJ)": 150.8, "CCSD(T)": 165.2, "ωB97M-V in C-PCM": 159.7}, {"member": "OH⁻", "note": "Associative.", "ωB97M-V": 136.9, "PBE0-D3(BJ)": 134.7, "r²SCAN-D4": 124.1, "LC-ωPBE-D3(BJ)": 133.2, "CCSD(T)": 145.7, "ωB97M-V in C-PCM": 136.8}, {"member": "H₃O⁺ (hydrolysis)", "note": "Associative.", "ωB97M-V": 170.6, "PBE0-D3(BJ)": 164.9, "r²SCAN-D4": 151.5, "LC-ωPBE-D3(BJ)": 168.0, "CCSD(T)": 183.4, "ωB97M-V in C-PCM": 183.5}, {"member": "HF", "note": "Associative.", "ωB97M-V": 140.5, "PBE0-D3(BJ)": 141.3, "r²SCAN-D4": 124.6, "LC-ωPBE-D3(BJ)": 142.6, "CCSD(T)": 149.1, "ωB97M-V in C-PCM": 150.5}, {"member": "F⁻", "note": "Associative. Its record lists a doubt.", "ωB97M-V": 134.2, "PBE0-D3(BJ)": 135.9, "r²SCAN-D4": 118.4, "LC-ωPBE-D3(BJ)": 141.1, "CCSD(T)": 146.4, "ωB97M-V in C-PCM": 127.0}, {"member": "HF₂⁻", "note": "Associative.", "ωB97M-V": 115.7, "PBE0-D3(BJ)": 121.4, "r²SCAN-D4": 97.4, "LC-ωPBE-D3(BJ)": 125.3, "CCSD(T)": 132.4, "ωB97M-V in C-PCM": 116.6}], "agreement": {"margin": 4.0, "all methods": {"on_each_member's_sign": {"agree": 6, "disagree": 0}, "on_each_pair's_order": {"agree": 12, "disagree": 1, "too_close_to_tell": 2}}, "PBE0-D3(BJ) against ωB97M-V": {"on_each_member's_sign": {"agree": 6, "disagree": 0}, "on_each_pair's_order": {"agree": 13, "disagree": 0, "too_close_to_tell": 2}, "mean_difference": -0.6, "mean_absolute_difference_as_percent_of_the_mean_size": 2.4, "mean_absolute_difference_in_changes_between_members_as_percent_of_their_mean_size": 23.1}, "r²SCAN-D4 against ωB97M-V": {"on_each_member's_sign": {"agree": 6, "disagree": 0}, "on_each_pair's_order": {"agree": 13, "disagree": 0, "too_close_to_tell": 2}, "mean_difference": -17.0, "mean_absolute_difference_as_percent_of_the_mean_size": 12.0, "mean_absolute_difference_in_changes_between_members_as_percent_of_their_mean_size": 14.9}, "LC-ωPBE-D3(BJ) against ωB97M-V": {"on_each_member's_sign": {"agree": 6, "disagree": 0}, "on_each_pair's_order": {"agree": 12, "disagree": 0, "too_close_to_tell": 3}, "mean_difference": 1.83, "mean_absolute_difference_as_percent_of_the_mean_size": 3.1, "mean_absolute_difference_in_changes_between_members_as_percent_of_their_mean_size": 29.7}, "CCSD(T) against ωB97M-V": {"on_each_member's_sign": {"agree": 6, "disagree": 0}, "on_each_pair's_order": {"agree": 12, "disagree": 0, "too_close_to_tell": 3}, "mean_difference": 12.0, "mean_absolute_difference_as_percent_of_the_mean_size": 8.5, "mean_absolute_difference_in_changes_between_members_as_percent_of_their_mean_size": 16.3}, "ωB97M-V in C-PCM against ωB97M-V": {"on_each_member's_sign": {"agree": 6, "disagree": 0}, "on_each_pair's_order": {"agree": 13, "disagree": 0, "too_close_to_tell": 2}, "mean_difference": 4.02, "mean_absolute_difference_as_percent_of_the_mean_size": 4.6, "mean_absolute_difference_in_changes_between_members_as_percent_of_their_mean_size": 41.4}}}, {"quantity": "the path's highest free energy above the separate reactants at 25 °C, in kJ/mol", "methods_and_checks": ["Each cluster is a free molecule, whose name gives the bond that breaks after a dash, or as atoms 1 and 2 of its SMILES, and one step's rate isn't a film's etch rate. The functionals' values are def2-TZVPD single points by PySCF 2.15.1, in SMD water unless another continuum is named, on B3LYP-D4's structures, which a learned potential proposed, and with B3LYP-D4's vibrations. Any CCSD(T) is Psi4 1.11's DLPNO, with MP2's correction to the basis limit and ωB97M-V's solvation. The separate reactants are the cluster alone, and the etchant with its waters, each at 1 mol/L but for water, which is pure. Every method's barrier is along the path whose top is the lowest found by ωB97M-V, though it may start from a minimum beside that path, and every method's highest free energy is on that same path, which needn't be the lowest by the other methods. These calculations missed their check against measurements. ωB97M-V's barriers are 13 kJ/mol (17%) off on average for molecules in water, and order 49 of 53 clearly different pairs rightly, but its differences are about as far off as the measured ones are large. Against films' etch rates it's 27 kJ/mol (30%) off for Si, Ge and their compounds, and 44 (54%) too low for metals' oxides. It orders only 24 of 35 clear pairs of films rightly, and wrongly makes nitride faster than silica in dilute HF, and Ge slower than Si in H₂O₂.", {"for": ["OH⁻", "H₃O⁺ (hydrolysis)"], "about": "Water's own path also runs in such a bath, so a barrier above water's doesn't mean that this etchant slows the step."}, {"for": ["H₃O⁺ (hydrolysis)"], "about": "H₃O⁺ has to stay beside the bond, and one of its own few waters attacks, so its barrier is probably higher than in a bath. "}], "members": [{"member": "water", "ωB97M-V": 152.1, "PBE0-D3(BJ)": 148.2, "r²SCAN-D4": 131.9, "LC-ωPBE-D3(BJ)": 150.8, "CCSD(T)": 165.2, "ωB97M-V in C-PCM": 159.7}, {"member": "OH⁻", "ωB97M-V": 98.3, "PBE0-D3(BJ)": 102.5, "r²SCAN-D4": 89.8, "LC-ωPBE-D3(BJ)": 100.9, "CCSD(T)": 113.5, "ωB97M-V in C-PCM": 91.5}, {"member": "H₃O⁺ (hydrolysis)", "ωB97M-V": 170.6, "PBE0-D3(BJ)": 164.9, "r²SCAN-D4": 151.5, "LC-ωPBE-D3(BJ)": 168.0, "CCSD(T)": 183.4, "ωB97M-V in C-PCM": 183.5}, {"member": "HF", "ωB97M-V": 140.5, "PBE0-D3(BJ)": 141.3, "r²SCAN-D4": 124.6, "LC-ωPBE-D3(BJ)": 142.6, "CCSD(T)": 149.1, "ωB97M-V in C-PCM": 150.5}, {"member": "F⁻", "ωB97M-V": 134.2, "PBE0-D3(BJ)": 135.9, "r²SCAN-D4": 118.4, "LC-ωPBE-D3(BJ)": 141.1, "CCSD(T)": 146.4, "ωB97M-V in C-PCM": 127.0}, {"member": "HF₂⁻", "ωB97M-V": 115.7, "PBE0-D3(BJ)": 121.4, "r²SCAN-D4": 97.4, "LC-ωPBE-D3(BJ)": 125.3, "CCSD(T)": 132.4, "ωB97M-V in C-PCM": 116.6}], "agreement": {"margin": 4.0, "all methods": {"on_each_member's_sign": {"agree": 6, "disagree": 0}, "on_each_pair's_order": {"agree": 14, "disagree": 0, "too_close_to_tell": 1}}, "PBE0-D3(BJ) against ωB97M-V": {"on_each_member's_sign": {"agree": 6, "disagree": 0}, "on_each_pair's_order": {"agree": 15, "disagree": 0}, "mean_difference": 0.467, "mean_absolute_difference_as_percent_of_the_mean_size": 2.7, "mean_absolute_difference_in_changes_between_members_as_percent_of_their_mean_size": 17.2}, "r²SCAN-D4 against ωB97M-V": {"on_each_member's_sign": {"agree": 6, "disagree": 0}, "on_each_pair's_order": {"agree": 15, "disagree": 0}, "mean_difference": -16.3, "mean_absolute_difference_as_percent_of_the_mean_size": 12.1, "mean_absolute_difference_in_changes_between_members_as_percent_of_their_mean_size": 14.8}, "LC-ωPBE-D3(BJ) against ωB97M-V": {"on_each_member's_sign": {"agree": 6, "disagree": 0}, "on_each_pair's_order": {"agree": 14, "disagree": 0, "too_close_to_tell": 1}, "mean_difference": 2.88, "mean_absolute_difference_as_percent_of_the_mean_size": 3.1, "mean_absolute_difference_in_changes_between_members_as_percent_of_their_mean_size": 18.1}, "CCSD(T) against ωB97M-V": {"on_each_member's_sign": {"agree": 6, "disagree": 0}, "on_each_pair's_order": {"agree": 14, "disagree": 0, "too_close_to_tell": 1}, "mean_difference": 13.1, "mean_absolute_difference_as_percent_of_the_mean_size": 9.7, "mean_absolute_difference_in_changes_between_members_as_percent_of_their_mean_size": 10.4}, "ωB97M-V in C-PCM against ωB97M-V": {"on_each_member's_sign": {"agree": 6, "disagree": 0}, "on_each_pair's_order": {"agree": 15, "disagree": 0}, "mean_difference": 2.9, "mean_absolute_difference_as_percent_of_the_mean_size": 5.6, "mean_absolute_difference_in_changes_between_members_as_percent_of_their_mean_size": 33.0}}}, {"quantity": "the free energy of the whole reaction with the neutral reagent, between separate molecules with no explicit water at 25 °C, in kJ/mol", "methods_and_checks": ["Each cluster is a free molecule, whose name gives the bond that breaks after a dash, or as atoms 1 and 2 of its SMILES, and one step's rate isn't a film's etch rate. The functionals' values are def2-TZVPD single points by PySCF 2.15.1, in SMD water unless another continuum is named, on B3LYP-D4's structures, which a learned potential proposed, and with B3LYP-D4's vibrations. Any CCSD(T) is Psi4 1.11's DLPNO, with MP2's correction to the basis limit and ωB97M-V's solvation. The separate reactants are the cluster alone, and the etchant with its waters, each at 1 mol/L but for water, which is pure.", "Against eight measured equilibria, ωB97M-V's net reactions are 28 kJ/mol (109%) too favourable for the four in which HF replaces a borate's OH, and 6 (47%) off on average for the rest.", {"for": ["HF"], "about": "Against the NBS tables (Wagman et al., J. Phys. Chem. Ref. Data 11, Suppl. 2, 1982), ωB97M-V in SMD hydrates a lone HF 14 kJ/mol (43%) too weakly, and a water 4 kJ/mol (16%) too strongly, which by itself makes the side with HF too high."}], "members": [{"member": "water", "ωB97M-V": -81.3, "PBE0-D3(BJ)": -76.2, "r²SCAN-D4": -86.6, "LC-ωPBE-D3(BJ)": -76.2, "CCSD(T)": -84.9, "ωB97M-V in C-PCM": -90.8}, {"member": "HF", "ωB97M-V": -93.1, "PBE0-D3(BJ)": -87.0, "r²SCAN-D4": -101.4, "LC-ωPBE-D3(BJ)": -85.7, "CCSD(T)": -99.3, "ωB97M-V in C-PCM": -100.1}], "agreement": {"margin": 4.0, "all methods": {"on_each_member's_sign": {"agree": 2, "disagree": 0}, "on_each_pair's_order": {"agree": 1, "disagree": 0}}, "PBE0-D3(BJ) against ωB97M-V": {"on_each_member's_sign": {"agree": 2, "disagree": 0}, "on_each_pair's_order": {"agree": 1, "disagree": 0}, "mean_difference": 5.6, "mean_absolute_difference_as_percent_of_the_mean_size": 6.4, "mean_absolute_difference_in_changes_between_members_as_percent_of_their_mean_size": 8.5}, "r²SCAN-D4 against ωB97M-V": {"on_each_member's_sign": {"agree": 2, "disagree": 0}, "on_each_pair's_order": {"agree": 1, "disagree": 0}, "mean_difference": -6.8, "mean_absolute_difference_as_percent_of_the_mean_size": 7.8, "mean_absolute_difference_in_changes_between_members_as_percent_of_their_mean_size": 25.4}, "LC-ωPBE-D3(BJ) against ωB97M-V": {"on_each_member's_sign": {"agree": 2, "disagree": 0}, "on_each_pair's_order": {"agree": 1, "disagree": 0}, "mean_difference": 6.25, "mean_absolute_difference_as_percent_of_the_mean_size": 7.2, "mean_absolute_difference_in_changes_between_members_as_percent_of_their_mean_size": 19.5}, "CCSD(T) against ωB97M-V": {"on_each_member's_sign": {"agree": 2, "disagree": 0}, "on_each_pair's_order": {"agree": 1, "disagree": 0}, "mean_difference": -4.9, "mean_absolute_difference_as_percent_of_the_mean_size": 5.6, "mean_absolute_difference_in_changes_between_members_as_percent_of_their_mean_size": 22.0}, "ωB97M-V in C-PCM against ωB97M-V": {"on_each_member's_sign": {"agree": 2, "disagree": 0}, "on_each_pair's_order": {"agree": 1, "disagree": 0}, "mean_difference": -8.25, "mean_absolute_difference_as_percent_of_the_mean_size": 9.5, "mean_absolute_difference_in_changes_between_members_as_percent_of_their_mean_size": 21.2}}}]}